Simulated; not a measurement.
{"formula": "Ba2ScRuO6", "space_group": "Fm-3m", "property": "refractive index and optical absorption", "method": {"name": "r²SCAN by independent particles, moved to HSE06's gap, without excitons, local fields, phonons or spin–orbit coupling", "program": "dft", "known_error": "We have no test on magnets, and in our tests on 54 other crystals with direct gaps over 1.2 eV, it missed the refractive index measured below the gap by 3% on average."}, "notes": ["The onsets share the error of HSE06's gap. In our one test on a magnet of a 4d or 5d metal HSE06's gap was about 2 eV wider than the measured one, and in 44 magnetic insulators of 3d metals it missed by 0.7 eV on average.", "The remaining notes are on the crystal's structure and ground state.", "r²SCAN can choose the wrong magnetic order, or give one to a crystal that really has none."], "caution": "Some of these results are doubtful; see the notes after them.", "structure": {"cell": {"a": 8.138}, "sites": [["Ba", "8c", 0.25, 0.25, 0.25], ["Sc", "4a", 0, 0, 0], ["Ru", "4b", 0.5, 0.5, 0.5], ["O", "24e", 0.2587, 0, 0]], "relaxed_in": "r²SCAN", "starting_structure": "a calculated one from the Alexandria database"}, "values": {"refractive_index_at_long_wavelengths": 2.36, "electronic_permittivity": 5.59, "refractive_index_at_589_nm": 2.57, "abbe_number": null, "onset_of_direct_absorption_at_1_per_μm_eV": 2.77, "onset_above_band_gap_eV": 0.77, "onset_of_direct_absorption_at_10_per_μm_eV": 2.85, "direct_absorption_at_589_nm_per_μm": 0, "efficiency_of_an_ideal_solar_cell_0.5_μm_thick_by_direct_absorption_percent": 7.0}, "ground_state": {"method": "r²SCAN", "program": "dft", "energy_above_hull_meV_per_atom": 0, "magnetic_order": "antiferromagnetic"}, "notes_on_the_results": {"notes": ["Every transition is moved up by 1.21 eV, which makes the least direct gap 2.15 eV, as in HSE06. The band gap in HSE06 is 2.00 eV, and without phonons nothing is absorbed between the two.", "The transition across r²SCAN's least direct gap is weak: its Kane energy 2|p|²/m is 0.01 eV, as a mean over polarisations. That is summed over the 2 transitions within about 0.03 eV of the lowest. The first transition at that point whose mean Kane energy is 1 eV or more lies 1.06 eV higher.", "Direct absorption that is under 1 per μm, but can still matter in a thick piece, begins at the least direct gap of 2.15 eV.", "The polarisations' onsets lie close together: their spread, from where one reaches 1 per μm to where all do, is 0.07 eV.", "Up to 9 eV, the mean ε₂, smoothed, has 5 peaks, of which the lowest in energy and the most prominent are 7.1 at 3.0 eV, 7.2 at 4.2 eV, 4.9 at 6.4 eV and 6.5 at 7.8 eV.", "The mean index rises by 0.2964 from 656 to 486 nm, for an Abbe number of 5.3, which doesn't count, since the crystal absorbs at or near those wavelengths.", "Sunlight (AM1.5G) offers 14.6 mA/cm² above the band gap of 2.00 eV, of which a film 500 nm thick on a mirror, with no reflection at its front, absorbs 4.6 by direct transitions. With only the radiative loss of a perfect absorber with that gap, a film's efficiency would be 7.0%. That is as uncertain as the absorption near the edge.", "The shift exceeds the gap that it corrects, so the strength of the absorption near the edge is uncertain. Where that absorption is strong, the index is uncertain too, even at long wavelengths. In a magnet one shift for all transitions is crude, and those within an ion's own shell, which colour many such crystals, are missing. Its magnetic order, with its orbitals, has less symmetry than the given structure, and so adds to any difference between polarisations. Domains, or warmth, would average that part out.", "The order of its spins splits polarisations that the given structure makes alike, so the spread of the onsets is unsure, and the birefringence may owe something to that order.", "The remaining notes are on the crystal's structure and ground state.", "Without a U, the gap in r²SCAN of a compound with moments on an open d shell can be several times too narrow.", "The ground state leaves out spin–orbit coupling, which is strong on Ru, and can change or remove the moments, and with them the order and any gap."]}, "run_times": {"this_property": ["HSE06 single point with band energies (20 atoms, 32 k-points, bands at 1 k-point, spin-polarised): 36 s on 16 vCPUs (AMD EPYC).", "r²SCAN single point with independent-particle optics, 2 runs (20 atoms, 150 k-points, spin-polarised): 24 s (1 k-point for the optics, 66 empty bands) and 6.7 min (99 empty bands) on 16 vCPUs (AMD EPYC).", "Together these used 2.1 vCPU-hours."]}}